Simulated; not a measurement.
{"formula": "Hf2ZrNiPt2Al3", "space_group": "Amm2", "property": "electric field gradients and quadrupole couplings", "method": {"name": "r²SCAN", "program": "our DFT code", "known_error": "These runs use's own PAW data, which differ from the ground state's."}, "notes": ["The gradients are for atoms at rest. Vzz is the tensor's principal value of largest size. A coupling is the size of eQVzz/h, for the isotope's tabulated quadrupole moment Q (Stone, IAEA, INDC(NDS)-0833, 2021). A site's number counts its element's sites in the structure's order.", "Spin–orbit coupling is left out, which can move the gradients at and beside Hf and Pt. In our tests it moved some heavy elements' by next to nothing, and Bi's in Bi₂Se₃ by over half.", "We haven't compared a gradient at Pt with measurement, so the known error doesn't cover it."], "caution": "Some of these results are doubtful; see the notes after them.", "values": {"sites": {"Hf": {"Vzz_1e21_V_per_m2": 12.6, "asymmetry": 0.62, "isotope": "177Hf", "quadrupole_coupling_size_MHz": 1026, "highest_NQR_line_MHz": 211}, "Zr": {"Vzz_1e21_V_per_m2": 5.06, "asymmetry": 0.51, "isotope": "91Zr", "quadrupole_coupling_size_MHz": 21.5, "highest_NQR_line_MHz": 6.18}, "Ni": {"Vzz_1e21_V_per_m2": 2.43, "asymmetry": 0.11, "isotope": "61Ni", "quadrupole_coupling_size_MHz": 9.5, "highest_NQR_line_MHz": 4.76}, "Pt": {"Vzz_1e21_V_per_m2": 33.8, "asymmetry": 0.04, "Vzz_axis": "along a"}, "Al1": {"Vzz_1e21_V_per_m2": 0.56, "asymmetry": 0.8, "isotope": "27Al", "quadrupole_coupling_size_MHz": 1.97, "highest_NQR_line_MHz": 0.538}, "Al2": {"Vzz_1e21_V_per_m2": -0.8, "asymmetry": 0.68, "isotope": "27Al", "quadrupole_coupling_size_MHz": 2.84, "highest_NQR_line_MHz": 0.792}}}, "structure": {"cell": {"a": 3.528, "b": 12.241, "c": 7.036}, "sites": [["Hf", "4d", 0, 0.1989, 0], ["Zr", "2a", 0, 0, 0.4024], ["Ni", "2a", 0, 0, 0.8035], ["Pt", "4e", 0.5, 0.1683, 0.3003], ["Al", "2b", 0.5, 0, 0.0454], ["Al", "4e", 0.5, 0.1217, 0.6797]], "relaxed_in": "r²SCAN", "starting_structure": "a calculated one from the Open Quantum Materials Database"}, "ground_state": {"method": "r²SCAN", "program": "our DFT code", "energy_above_hull_meV_per_atom": 3, "magnetic_order": "none"}, "notes_on_the_results": {"notes": ["By Löwdin's projections in our DFT code, Pt's d orbitals hold 8.86 electrons, and dxy + dx²−y² − (dxz + dyz)/2 − dz² is −0.01, with z along the axis of Vzz. These counts move charge from anions to cations, so they compare only between sites with like neighbours, and to about 0.03 electron. A positive imbalance makes Vzz more positive, but uneven p orbitals, which aren't counted, often outweigh it.", "The gradient at Pt is what is left of large parts that cancel.", "The gradient at Ni is less sure than the known error says. In our repeats of gradients over 0.3 × 10²¹ V/m² that passed our other checks, our DFT code's and VASP's sizes differed by over a quarter at 17 of 48 sites of Ni, against 4% of the sites of most other elements.", "At Hf, Zr, Ni, Al1 and Al2, a coarser mesh of k-points may change the gradient by up to a quarter, or by 0.04 × 10²¹ V/m² where it is small.", "Where the asymmetry is near 1, Vzz's sign and axis say little."]}, "run_times": {"this_property": ["Our DFT code, r²SCAN single point with electric field gradients (9 atoms, 2,688 k-points): 3.2 min on 4 vCPUs (Intel Xeon).", "Our DFT code, r²SCAN single point with electric field gradients on a coarser k-mesh as a check (9 atoms, 1,248 k-points): 2.6 min on 4 vCPUs (Intel Xeon).", "Our DFT code, r²SCAN single point (9 atoms, 576 k-points): 55 s on 4 vCPUs (AMD EPYC).", "Together these used 27 vCPU-minutes."]}}